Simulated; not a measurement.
{"formula": "In6Se7", "space_group": "P2_1/m", "property": "band gap", "method": {"name": "HSE06, without phonons or spin–orbit coupling, but for the values that name the coupling", "program": "dft"}, "notes": ["The change that spin–orbit coupling makes to the gap is from HSE06 made self-consistent with it.", "Coordinates of k are in the reciprocal axes of the conventional cell."], "caution": "The crystal's structure or ground state is in some doubt; see the notes after the results.", "values": {"band_gap_eV": 0.31, "gap_type": "direct", "valence_top_at": "zone-boundary point k = (0, 0, 0.5)", "conduction_bottom_at": "zone-boundary point k = (0, 0, 0.5)", "least_direct_gap_eV": 0.31, "band_gap_with_spin_orbit_eV": 0.3, "least_direct_gap_with_spin_orbit_eV": 0.3}, "measured": ["Measured: band gap 0.34 eV (monoclinic, In6Te7 type, indirect).", "Measured: band gap 0.52 eV (thermal activation of intrinsic conductivity).", "Measured: smallest direct gap 0.81 eV (20 K, microthermoreflectance)."], "structure": {"cell": {"a": 9.465, "b": 4.065, "c": 17.705, "beta": 100.79}, "sites": [["In", "2e", 0.0172, 0.25, 0.1048], ["In", "2e", 0.0679, 0.25, 0.6253], ["In", "2e", 0.328, 0.25, 0.967], ["In", "2e", 0.4709, 0.25, 0.7725], ["In", "2e", 0.6471, 0.25, 0.4529], ["In", "2e", 0.8187, 0.25, 0.6873], ["Se", "2e", 0.1218, 0.25, 0.8412], ["Se", "2e", 0.1637, 0.25, 0.4938], ["Se", "2e", 0.2429, 0.25, 0.2262], ["Se", "2e", 0.5307, 0.25, 0.0933], ["Se", "2e", 0.5559, 0.25, 0.5926], ["Se", "2e", 0.7539, 0.25, 0.3192], ["Se", "2e", 0.8303, 0.25, 0.9674]], "relaxed_in": "r²SCAN+rVV10", "starting_structure": "a calculated one from the Materials Project"}, "ground_state": {"method": "r²SCAN+rVV10", "program": "dft", "energy_above_hull_meV_per_atom": 16, "band_gap_eV": 0.0, "magnetic_order": "none"}, "notes_on_the_results": {"notes": ["The remaining notes are on the crystal's structure and ground state.", "The ground state's bands, in r²SCAN+rVV10, touch or overlap only slightly, and that functional can close a real gap."], "on_the_method": {"known_error": "In our tests on 27 semiconductors to which it gave under 1 eV, HSE06 missed the measured gap by 0.2 eV on average."}}, "run_times": {"this_property": ["HSE06 single point with band energies, 5 runs (26 atoms): from 39 s (18 k-points, bands at 2 k-points) to 68 s (15 k-points, bands at 7 k-points) on 32 vCPUs (AMD EPYC), summing to 4.6 min.", "HSE06 single point with band energies, 3 runs (26 atoms, 8 k-points): from 46 s (bands at 1 k-point) to 67 s (bands at 5 k-points) on 16 vCPUs (AMD EPYC), summing to 3.0 min.", "r²SCAN+SOC single point with band energies (26 atoms, 18 k-points, with a search for the band edges over many further k-points): 59 s on 16 vCPUs (AMD EPYC).", "HSE06+SOC single point with band energies, 3 runs (26 atoms, 15 k-points): from 32 min (bands at 1 k-point) to 62 min (bands at 7 k-points) on 8 vCPUs (Intel Xeon), summing to 2.4 h.", "r²SCAN single point (26 atoms, 16 k-points): 12 s on 4 vCPUs (AMD EPYC 9R05).", "r²SCAN single point (26 atoms, 60 k-points): 17 s on 16 vCPUs (AMD EPYC).", "r²SCAN single point with band energies, 3 runs (26 atoms, 36 k-points): from 14 s (bands at 22 k-points) to 46 s (bands at 113 k-points) on 16 vCPUs (AMD EPYC), summing to 83 s.", "Together these used 23 vCPU-hours."]}}